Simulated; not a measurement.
{"formula": "Ag3CrBr2F6", "space_group": "P-1", "property": "Bader charges", "method": {"name": "r²SCAN+U (U = 1 eV on Cr), with Bader's analysis of the density", "program": "our DFT code", "known_error": "In our tests on over 100 crystals, our DFT code's and VASP's mean charges of an element differed by 0.01 e in the median, and by about 0.3 e at most, in perchlorates, where our DFT code's match a calculation with all the electrons."}, "notes": ["Sites are numbered by element in the order of the structure's list, and are given only where an element's atoms differ by 0.05 e or more.", "A Bader charge is not an oxidation state: in a salt it's usually smaller, and in an alloy it also counts how the atoms share the space.", "Our own script averages the atoms' charges, and gives any maximum of the density on a bond between two like atoms of a non-metal or metalloid to those atoms.", "Electrons between the atoms, as in an electride, count as an atom's unless the density has a maximum there.", "The remaining notes are on the crystal's structure and ground state.", "r²SCAN+U can choose the wrong magnetic order, or give one to a crystal that really has none.", "With a U, an order of the d orbitals can distort a crystal far more than it really does."], "caution": "The crystal's structure or ground state is in some doubt; see the notes after the results.", "values": {"mean_charges_e": {"Ag": 0.78, "Cr": 2.28, "Br": -0.29, "F": -0.68}, "charges_of_unlike_sites_e": {"Ag1": 0.71, "Ag2": 0.72, "Ag3": 0.93}, "mean_basin_volumes_Å3": {"Ag": 18.2, "Cr": 6.6, "Br": 27.7, "F": 13.9}}, "structure": {"cell": {"a": 4.955, "b": 6.268, "c": 7.142, "alpha": 64.63, "beta": 86.85, "gamma": 87.81}, "sites": [["Ag", "1a", 0, 0, 0], ["Ag", "1c", 0, 0.5, 0], ["Ag", "1f", 0.5, 0, 0.5], ["Cr", "1g", 0, 0.5, 0.5], ["Br", "2i", 0.3765, 0.1877, 0.1169], ["F", "2i", 0.2009, 0.2135, 0.6194], ["F", "2i", 0.2007, 0.6369, 0.6261], ["F", "2i", 0.2184, 0.6116, 0.2678]], "relaxed_in": "r²SCAN+U (U = 1 eV on Cr)", "starting_structure": "a calculated one from the Alexandria database"}, "ground_state": {"method": "r²SCAN+U", "program": "our DFT code", "energy_above_hull_meV_per_atom": 24, "magnetic_order": "antiferromagnetic"}, "notes_on_the_results": {"notes": ["The remaining notes are on the crystal's structure and ground state.", "The crystal's relaxation began in space group C2/m with 12 atoms in the primitive cell, and didn't keep that symmetry.", "Against the structure on which the magnetic orders were first compared, the lowest one's relaxation strains the crystal by up to 3.9% and shifts atoms by up to 0.10 Å.", "The crystal comes out as a metal with its U, which suits insulators: a U favours moments, and an order of charges or orbitals that would open a gap can be missed."]}, "run_times": {"this_property": ["Our DFT code, r²SCAN+U single point with Bader charges (24 atoms, 288 k-points, spin-polarised): 76 s on 16 vCPUs (AMD EPYC)."]}}